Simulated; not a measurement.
{"formula": "CaBi2SnO6", "space_group": "R3", "property": "Mössbauer parameters", "of": {"nucleus": "119Sn"}, "method": {"name": "r²SCAN", "program": "dft", "known_error": "In our tests its isomer shifts missed 27 measured ones by 0.12 mm/s on average, and its splittings were typically a quarter off, and too large for tin(II)."}, "notes": ["The parameters are for atoms at rest. Velocities are for the γ ray of 23.87 keV. The splitting has the sign of eQVzz, for the excited level's tabulated quadrupole moment Q of −132 mb (Stone, IAEA, INDC(NDS)-0833, 2021).", "The isomer shift is against CaSnO₃ or SnO₂, from the density at the nucleus by a straight line that is fitted to the measured shifts of 27 sites. How well it ranks similar crystals hasn't been tested.", "Spin–orbit coupling is left out, which can move the gradients at and beside Bi and Sn. In our tests it moved some heavy elements' by next to nothing, and Bi's in Bi₂Se₃ by over half.", "The remaining notes are on the crystal's structure and ground state.", "With spin–orbit coupling a gap in r²SCAN is usually too narrow, so it needn't be nearer the real one than the gap without."], "structure": {"cell": {"a": 5.89, "c": 14.804}, "sites": [["Ca", "3a", 0, 0, 0], ["Bi", "3a", 0, 0, 0.2175], ["Bi", "3a", 0, 0, 0.717], ["Sn", "3a", 0, 0, 0.5082], ["O", "9b", 0.0111, 0.4187, 0.7793], ["O", "9b", 0.033, 0.7551, 0.6069]], "relaxed_in": "r²SCAN", "starting_structure": "a calculated one from the Alexandria database"}, "values": {"sites": {"Sn": {"isomer_shift_mm_per_s": 0.22, "quadrupole_splitting_mm_per_s": -0.26, "Vzz_1e21_V_per_m2": 3.13, "asymmetry": 0, "Vzz_axis": "along c"}}}, "ground_state": {"method": "r²SCAN", "program": "dft", "energy_above_hull_meV_per_atom": 39, "magnetic_order": "none"}, "notes_on_the_results": {"notes": ["By Löwdin's projections, Sn's valence shell holds 0.86 s and 1.51 p electrons, of which the p orbital along the axis of Vzz holds 0.49 electrons, and the two across it 0.51 each on average. These counts move charge from anions to cations, so they compare only between sites with like neighbours, and to about 0.03 electron. In our tests an imbalance of under 0.2 electron followed the gradient poorly. In a few test crystals an s electron was worth about +3.6 mm/s of shift, and a p electron −0.4.", "The remaining notes are on the crystal's structure and ground state.", "Without spin–orbit coupling, a wide gap in r²SCAN of an oxide of Bi is typically within about 10% of the measured edge of absorption."]}, "run_times": {"this_property": ["r²SCAN single point with electric field gradients (10 atoms, 320 k-points): 16 s on 4 vCPUs (AMD EPYC).", "r²SCAN single point (10 atoms, 320 k-points): 25 s on 4 vCPUs (AMD EPYC).", "Together these used 2.7 vCPU-minutes."]}}